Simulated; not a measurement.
{"formula": "MnAuSb2", "space_group": "Pm", "property": "Mössbauer parameters", "of": {"nucleus": "121Sb"}, "method": {"name": "r²SCAN", "program": "dft", "known_error": "In our tests its isomer shifts missed 16 measured ones by 0.5 mm/s on average, and its quadrupole couplings missed 83 measured ones of various elements, three of them Sb's, by 10% in the median."}, "notes": ["The parameters are for atoms at rest. Velocities are for the γ ray of 37.13 keV. The coupling is eQVzz, for the ground level's tabulated quadrupole moment Q of −543 mb (Stone, IAEA, INDC(NDS)-0833, 2021). A site's number counts its element's sites in the structure's order.", "The hyperfine field rests on the calculated magnetic order, leaves out its orbital and dipolar parts, and isn't given as a value. At Sb in Pd₂MnSb it was 15% too large (Phys. Rev. C 13, OSTI 7362589).", "The isomer shift is against InSb, from the density at the nucleus by a straight line that is fitted to the measured shifts of 16 sites. In our tests that line put InSb itself at +0.47 mm/s, and not at zero. How well it ranks similar crystals hasn't been tested.", "Spin–orbit coupling is left out, which can move the gradients at and beside Au and Sb. In our tests it moved some heavy elements' by next to nothing, and Bi's in Bi₂Se₃ by over half.", "The gradients are those of the magnetic state, whose order, uneven filling of the orbitals or slight distortion can give a site a gradient or an asymmetry that the structure's symmetry forbids.", "The remaining notes are on the crystal's structure and ground state.", "r²SCAN can give a metal moments that are too large, or that the real one lacks, and can choose the wrong order."], "caution": "The crystal's structure or ground state is in some doubt; see the notes after the results.", "values": {"sites": {"Sb1": {"isomer_shift_mm_per_s": -2.15, "quadrupole_coupling_mm_per_s": 10.04, "Vzz_1e21_V_per_m2": -22.9, "asymmetry": 0.01, "Vzz_axis": "along c (towards a neighbouring Mn)", "contact_hyperfine_field_T": null}, "Sb2": {"isomer_shift_mm_per_s": -1.49, "quadrupole_coupling_mm_per_s": -10.38, "Vzz_1e21_V_per_m2": 23.7, "asymmetry": 0.04, "Vzz_axis": "towards a neighbouring Au", "contact_hyperfine_field_T": null}}, "mean_isomer_shift_mm_per_s": -1.82}, "structure": {"cell": {"a": 4.132, "b": 3.915, "c": 5.598, "beta": 104.08}, "sites": [["Mn", "1a", 0, 0, 0], ["Au", "1b", 0.3232, 0.5, 0.3833], ["Sb", "1a", 0.8514, 0, 0.4739], ["Sb", "1b", 0.4659, 0.5, 0.9068]], "relaxed_in": "r²SCAN", "starting_structure": "a calculated one from the Alexandria database"}, "ground_state": {"method": "r²SCAN", "program": "dft", "energy_above_hull_meV_per_atom": 117, "magnetic_order": "ferromagnetic"}, "notes_on_the_results": {"notes": ["At Sb1 the calculation gives a contact hyperfine field of +30.1 T, counted as positive along the crystal's net spin moment.", "At Sb2 the calculation gives a contact hyperfine field of +52.5 T, counted as positive along the crystal's net spin moment.", "By Löwdin's projections, Sb1's valence shell holds 1.85 s and 3.53 p electrons, of which the p orbital along the axis of Vzz holds 1.31 electrons, and the two across it 1.11 each on average; Sb2's valence shell holds 1.83 s and 3.69 p electrons, of which the p orbital along the axis of Vzz holds 1.08 electrons, and the two across it 1.30 each on average. These counts move charge from anions to cations, so they compare only between sites with like neighbours, and to about 0.03 electron. In our tests such counts followed large changes of a gradient, but not always those of about 10%. In a few test crystals an s electron was worth about −19 mm/s of shift, and a p electron +1.", "The remaining notes are on the crystal's structure and ground state.", "The crystal's relaxation moved far from the starting structure."]}, "run_times": {"this_property": ["r²SCAN single point with electric field gradients, 2 runs (4 atoms, spin-polarised): 4.2 min (4,500 k-points) and 11 min (11,400 k-points) on 16 vCPUs (Intel Xeon).", "r²SCAN single point (4 atoms, 2,304 k-points, spin-polarised): 66 s on 16 vCPUs (AMD EPYC).", "Together these used 4.2 vCPU-hours."]}}